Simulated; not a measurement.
{"material": "amorphous As₁₁Te₅₀Se₃₉", "nominal_atomic_percent": {"As": 11.0, "Se": 39.0, "Te": 50.0}, "how_its_cells_were_made": "A learned potential (a NEP) cooled 6 melts of about 100 atoms (starting temperature 1200 K) at 0.7 K/ps, under 0.3 GPa, and another, PET-MAD, annealed them. VASP, in r²SCAN+rVV10 without spin, then relaxed each glass's atoms and volume at 0 K. The melts were cooled under a load, which was chosen to bring six trial glasses near their measured densities. So fast a quench leaves more disorder than a real glass has, and the composition may really crystallise or unmix.", "cell": "Number 1 of 6. One cell's values scatter about the glass's.", "atoms_in_the_cell": {"As": 10, "Se": 38, "Te": 49}, "structure": {"method": "A learned potential's quench, last relaxed in r²SCAN+rVV10 by our DFT code.", "cubic_cell_side_angstrom": 14.726, "positions_angstrom": {"As": [[6.19, 5.03, 5.25], [7.61, 11.85, 10.21], [13.32, 10.41, 14.5], [14.5, 4.2, 6.64], [4.61, 10.02, 10.85], [10.41, 2.07, 10.61], [2.87, 4.56, 13.15], [9.96, 6.82, 13.87], [10.12, 10.37, 12.47], [9.69, 13.64, 8.12]], "Se": [[12.48, 9.48, 1.87], [9.49, 6.61, 10.31], [5.91, 10.19, 14.0], [5.15, 4.73, 8.81], [11.59, 13.36, 6.64], [1.9, 5.77, 8.74], [13.02, 6.05, 6.02], [12.67, 8.48, 13.23], [8.9, 8.98, 14.12], [7.75, 13.68, 6.64], [7.97, 5.36, 13.93], [11.22, 14.53, 10.5], [2.61, 7.36, 10.33], [5.14, 6.44, 7.08], [1.13, 12.98, 12.91], [8.7, 3.56, 3.3], [9.19, 5.37, 6.9], [2.59, 6.71, 6.78], [2.03, 3.94, 0.72], [1.08, 3.92, 11.78], [13.74, 13.58, 1.37], [1.76, 9.02, 13.52], [11.45, 11.81, 13.85], [3.29, 0.49, 8.13], [4.09, 5.21, 3.91], [0.77, 4.09, 4.48], [4.55, 12.42, 10.81], [3.86, 2.44, 12.6], [9.6, 11.34, 8.92], [10.8, 6.33, 1.32], [2.58, 14.66, 0.85], [6.14, 2.8, 13.28], [6.95, 9.56, 10.28], [6.08, 2.88, 6.24], [3.8, 9.71, 8.55], [1.77, 0.75, 9.89], [9.02, 2.26, 8.65], [8.46, 12.14, 12.48]], "Te": [[10.52, 8.91, 5.0], [7.34, 0.77, 12.23], [0.42, 9.95, 8.01], [14.62, 13.82, 9.41], [8.44, 9.08, 3.11], [12.59, 6.89, 8.41], [11.5, 5.45, 11.58], [3.66, 10.97, 0.26], [13.54, 3.97, 13.57], [6.2, 14.65, 1.22], [10.56, 12.57, 4.32], [5.26, 6.17, 10.94], [8.87, 8.0, 6.95], [11.76, 0.86, 14.35], [4.39, 14.12, 4.75], [6.74, 10.47, 5.49], [8.85, 11.62, 1.85], [1.37, 12.74, 2.07], [13.17, 1.07, 4.23], [5.82, 1.61, 3.84], [3.69, 13.38, 13.18], [5.58, 7.67, 14.71], [0.19, 5.67, 0.57], [13.81, 10.74, 3.71], [10.49, 4.73, 4.83], [4.83, 11.72, 7.34], [3.12, 8.2, 1.19], [6.25, 12.32, 3.07], [5.18, 4.67, 1.64], [12.33, 3.61, 9.65], [12.92, 2.04, 6.81], [11.18, 3.66, 0.59], [6.94, 1.01, 9.57], [14.58, 1.05, 0.2], [13.37, 0.23, 11.96], [0.19, 7.88, 11.89], [0.77, 12.2, 6.36], [1.51, 0.28, 4.46], [1.03, 8.77, 3.85], [12.39, 9.55, 7.89], [2.31, 2.14, 6.39], [5.03, 8.42, 4.57], [0.73, 11.51, 10.82], [2.87, 10.55, 5.17], [8.74, 14.7, 4.45], [7.85, 4.9, 11.25], [8.93, 14.68, 1.33], [13.4, 3.55, 2.91], [7.76, 5.65, 2.16]]}}, "density": {"method": "The volume that VASP's r²SCAN+rVV10 gave after the learned potential's quench.", "known_error": "It was about 4% under the measured density in 32 chalcogenide glasses and films.", "g_per_cm3": 5.2}, "thermal_conductivity": {"method": "Calculated by the harmonic theory of Allen and Feldman, in r²SCAN+rVV10 without spin, by our plane-wave PAW DFT code. That relaxed the cell's atoms again at its volume, to 0.003 eV/Å, and found its force constants by perturbation theory, at 300 eV and Γ. They were interpolated to 4×4×4 wavevectors. The long-ranged forces of the Born charges are left out in this cell, where the filled and empty levels at that k-point, which may be a defect's, lie within 0.5 eV, and the levels there are smeared by 0.05 eV. A mode's diffusivity sums its couplings to the others by the heat flux, and we gave that sum's delta function a Gaussian's standard deviation of 0.3 meV, which is four spacings of the lower half of the modes. The modes have Bose–Einstein statistics, and the structure is frozen at every temperature. Anharmonicity, the long free paths of sound waves, any electrons' heat and a film's interfaces are left out.", "known_error": "It usually reads low, and it failed its check on changes. For about 35 chalcogenide glasses and films at room temperature, it gave a median of about 0.75 of the measured value, and 0.6 to 1.15 for eight in ten. Most bulk selenides read about 0.7, as did Ge₂Sb₂Te₅, the best-measured film, while one laboratory's films and two Te-rich glasses mostly read high. It followed the changes among bulk Ge–Ga–Se glasses, but among like tellurides it did worse than assuming none. Other temperatures are unchecked, and many such glasses soften or crystallise below 600 K.", "at_300_k_w_per_m_k": 0.131, "along_x_y_and_z_at_300_k_w_per_m_k": [0.138, 0.114, 0.141], "by_temperature_w_per_m_k": {"100 K": 0.123, "150 K": 0.128, "200 K": 0.129, "250 K": 0.13, "300 K": 0.131, "400 K": 0.131, "500 K": 0.132, "600 K": 0.132}}, "run_times": ["r²SCAN+rVV10 relaxation, perturbation theory and Allen–Feldman sums in our DFT code (97 atoms): 1,035 s on 16 vCPUs (AMD EPYC)."]}